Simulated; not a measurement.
{"formula": "Cs2AuZnO", "space_group": "P2_1/m", "property": "electric field gradients and quadrupole couplings", "method": {"name": "r²SCAN+rVV10", "program": "dft", "known_error": "These runs use's own PAW data, which differ from the ground state's."}, "notes": ["The gradients are for atoms at rest. Vzz is the tensor's principal value of largest size. A coupling is the size of eQVzz/h, for the isotope's tabulated quadrupole moment Q (Stone, IAEA, INDC(NDS)-0833, 2021). A site's number counts its element's sites in the structure's order.", "Spin–orbit coupling is left out, which can move the gradients at and beside Au. In our tests it moved some heavy elements' by next to nothing, and Bi's in Bi₂Se₃ by over half."], "caution": "Some of these results are doubtful; see the notes after them.", "values": {"sites": {"Cs1": {"Vzz_1e21_V_per_m2": 6.53, "asymmetry": 0.23, "isotope": "133Cs", "quadrupole_coupling_size_MHz": 0.542, "highest_NQR_line_MHz": 0.115}, "Cs2": {"Vzz_1e21_V_per_m2": 1.85, "asymmetry": 0.14, "isotope": "133Cs", "quadrupole_coupling_size_MHz": 0.154, "highest_NQR_line_MHz": 0.033}, "Au": {"Vzz_1e21_V_per_m2": -34.3, "asymmetry": 0.78, "Vzz_axis": "along b", "isotope": "197Au", "quadrupole_coupling_size_MHz": 454, "highest_NQR_line_MHz": 249}, "Zn": {"Vzz_1e21_V_per_m2": -13.8, "asymmetry": 0.75, "isotope": "67Zn", "quadrupole_coupling_size_MHz": 40.7, "highest_NQR_line_MHz": 11.2}, "O": {"Vzz_1e21_V_per_m2": 4.22, "asymmetry": 0.5, "isotope": "17O", "quadrupole_coupling_size_MHz": 2.61, "highest_NQR_line_MHz": 0.75}}}, "structure": {"cell": {"a": 6.938, "b": 4.699, "c": 8.804, "beta": 105.28}, "sites": [["Cs", "2e", 0.0691, 0.25, 0.3421], ["Cs", "2e", 0.2447, 0.25, 0.9749], ["Au", "2e", 0.5755, 0.25, 0.3857], ["Zn", "2e", 0.5616, 0.25, 0.6886], ["O", "2e", 0.8136, 0.25, 0.829]], "relaxed_in": "r²SCAN+rVV10", "starting_structure": "a calculated one from the Alexandria database"}, "ground_state": {"method": "r²SCAN+rVV10", "program": "dft", "energy_above_hull_meV_per_atom": 31, "magnetic_order": "none"}, "notes_on_the_results": {"notes": ["By Löwdin's projections in the DFT code, Au's d orbitals hold 9.78 electrons, and dxy + dx²−y² − (dxz + dyz)/2 − dz² is +0.02, with z along the axis of Vzz. These counts move charge from anions to cations, so they compare only between sites with like neighbours, and to about 0.03 electron. A positive imbalance makes Vzz more positive, but uneven p orbitals, which aren't counted, often outweigh it.", "The gradient at Au is less sure than the known error says. Those of linear gold(I) were 11 to 38% too small, and those of square-planar gold(III) up to 1.9 mm/s off, most of all where the measured one is near zero.", "At Cs1, Cs2, Zn and O, a coarser mesh of k-points may change the gradient by up to a quarter, or by 0.04 × 10²¹ V/m² where it is small.", "The remaining notes are on the crystal's structure and ground state.", "The crystal's relaxation moved far from the starting structure."]}, "run_times": {"this_property": ["r²SCAN+rVV10 single point with electric field gradients (10 atoms, 1,430 k-points): 29 s on 16 vCPUs (Intel Xeon).", "r²SCAN+rVV10 single point with electric field gradients on a coarser k-mesh as a check (10 atoms, 700 k-points): 62 s on 4 vCPUs (Intel Xeon).", "r²SCAN+rVV10 single point (10 atoms, 320 k-points): 22 s on 16 vCPUs (Intel Xeon).", "Together these used 18 vCPU-minutes."]}}